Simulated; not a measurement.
{"formula": "ScAlN2", "space_group": "Pmc2_1", "property": "dielectric response", "method": {"name": "r²SCAN perturbation theory, at 0 K", "program": "dft"}, "notes": ["The indices and the reflectance, at normal incidence, hold well below the gap and above the vibrations, and the polarisability is by Clausius and Mossotti's relation. A single permittivity is a mean over directions, and the single index and the reflectance follow from the mean electronic permittivity. The principal indices are listed lowest first, and the birefringence is their spread.", "Tensors have x along a and y in the plane of a and b, and a Born tensor is that of the atom at its site's listed position, with a row for each direction of the field. An element's sites are numbered in the structure's order.", "The listed frequencies are harmonic, at Γ and transverse, with each degenerate set given once. Stability away from Γ wasn't calculated.", "The static permittivity is for a cell that keeps its shape, so it leaves out any part from a piezoelectric strain.", "The remaining notes are on the crystal's structure and ground state.", "The gap in r²SCAN is typically 20 to 30% too narrow, by our tests."], "caution": "Some of these results are doubtful; see the notes after them.", "structure": {"cell": {"a": 3.323, "b": 5.904, "c": 4.952}, "sites": [["Sc", "2a", 0, 0.1755, 0], ["Al", "2b", 0.5, 0.3403, 0.4814], ["N", "2a", 0, 0.1831, 0.5643], ["N", "2b", 0.5, 0.3594, 0.1015]], "relaxed_in": "r²SCAN", "starting_structure": "an ordered model of a disordered alloy, made by putting other elements into a structure from the Materials Project or the Crystallography Open Database and relaxing it with the learned potential PET-OMat"}, "values": {"static_permittivity": 11.9, "electronic_permittivity": 5.37, "ionic_permittivity": 6.52, "refractive_index": 2.32, "principal_refractive_indices": [2.278, 2.317, 2.36], "birefringence": 0.081, "reflectance_below_the_gap": 0.158, "electronic_polarisability_Å3_per_formula_unit": 6.88, "static_permittivity_tensor": [[10.5, 0, 0], [0, 9.83, 0], [0, 0, 15.4]], "electronic_permittivity_tensor": [[5.37, 0, 0], [0, 5.19, 0], [0, 0, 5.57]], "born_charges_e": [{"site": "Sc", "mean": 3.09, "tensor": [[3.12, 0, 0], [0, 2.84, 0.19], [0, 0.06, 3.31]]}, {"site": "Al", "mean": 2.74, "tensor": [[2.66, 0, 0], [0, 2.87, 0.19], [0, -0.17, 2.7]]}, {"site": "N1", "mean": -2.87, "tensor": [[-2.54, 0, 0], [0, -2.83, -0.15], [0, 0.12, -3.25]]}, {"site": "N2", "mean": -2.96, "tensor": [[-3.25, 0, 0], [0, -2.87, -0.04], [0, 0.01, -2.76]]}], "infrared_active_frequencies_cm-1": [232, 250, 307, 311, 373, 439, 441, 465, 517, 553, 553, 576, 596, 637, 669, 731, 737], "permittivity_that_each_adds": [0.0, 0.0, 1.37, 0.0, 0.01, 0.09, 0.0, 1.3, 0.07, 0.45, 0.61, 1.05, 1.09, 0.12, 0.07, 0.03, 0.26], "other_optical_frequencies_cm-1": [153, 247, 533, 581], "highest_polar_longitudinal_frequency_cm-1": 862}, "ground_state": {"method": "r²SCAN", "program": "dft", "energy_above_hull_meV_per_atom": 197, "magnetic_order": "none"}, "notes_on_the_results": {"notes": ["The k-mesh may be coarse for the vibrations. It wasn't refined further, since a small error in their forces would change the static permittivity by under 4%.", "Of the 6.52 that the ions add to the mean permittivity, 1.37 comes from the vibration at 307 cm⁻¹ (kinetic energy 53% Sc, 25% Al and 21% N), 1.30 from that at 465 cm⁻¹ (73% N and 26% Al) and 1.09 from that at 596 cm⁻¹ (81% N and 17% Sc). The polar vibrations' mean frequency, weighted by what each adds and taken over inverse squares, is 451 cm⁻¹.", "The lowest optical vibration's kinetic energy is 61% Sc, 25% N and 14% Al, and the highest one's 83% N and 17% Al.", "The remaining notes are on the crystal's structure and ground state.", "Another structure of this formula, one from the Materials Project in space group Pna2_1, lies 20 meV per atom below the crystal."], "on_the_method": {"known_error": "In our tests against measurements, in r²SCAN, electronic permittivities over 5, in transition metals' compounds, were typically 16% too high (12 crystals), and static ones under 20 in those compounds were 13% off (10, mostly measured at room temperature)."}}, "run_times": {"this_property": ["r²SCAN DFPT Γ-point phonons, permittivity and Born charges with their ground state (8 atoms, 90 k-points, further k-points of its own for the field's response): 10 s on 16 vCPUs (AMD EPYC)."]}}